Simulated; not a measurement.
{"formula": "CsMgPS4", "space_group": "P2_1/m", "property": "refractive index and optical absorption", "method": {"name": "r²SCAN+rVV10 by independent particles, moved to HSE06's gap, without excitons, local fields, phonons or spin–orbit coupling", "program": "dft", "known_error": "In our tests on 54 crystals with direct gaps over 1.2 eV, it missed the refractive index measured below the gap by 3% on average, while Abbe numbers were about a quarter too high, and absorption near the edge was often only half the measured."}, "notes": ["The onsets share the error of HSE06's gap. In our tests on 150 semiconductors to which it gave 1 to 4 eV, HSE06 missed the measured gap by 0.3 eV on average, and was up to about 1 eV too narrow in ionic ones.", "The remaining notes are on the crystal's structure and ground state.", "The gap in r²SCAN+rVV10 is typically 20 to 30% too narrow, by our tests."], "values": {"refractive_index_at_long_wavelengths": 2.11, "electronic_permittivity": 4.45, "refractive_index_at_589_nm": 2.18, "refractive_index_at_589_nm_by_polarisation": {"at 30° from c": 2.15, "along b": 2.17, "at 11° from a": 2.22}, "birefringence_at_long_wavelengths": 0.053, "birefringence_at_589_nm": 0.065, "abbe_number": 22, "onset_of_direct_absorption_at_1_per_μm_eV": 3.8, "onset_above_band_gap_eV": 0.34, "onset_of_direct_absorption_at_10_per_μm_eV": 4.65, "direct_absorption_at_589_nm_per_μm": 0, "efficiency_of_an_ideal_solar_cell_0.5_μm_thick_by_direct_absorption_percent": 0.3}, "structure": {"cell": {"a": 6.054, "b": 6.691, "c": 9.142, "beta": 108.89}, "sites": [["Cs", "2e", 0.2391, 0.25, 0.4372], ["Mg", "2e", 0.2717, 0.25, 0.9546], ["P", "2e", 0.7096, 0.25, 0.8426], ["S", "2e", 0.8994, 0.25, 0.6953], ["S", "2e", 0.9353, 0.25, 0.0612], ["S", "4f", 0.4878, 0.0083, 0.8094]], "relaxed_in": "r²SCAN+rVV10", "starting_structure": "a calculated one from the Alexandria database"}, "ground_state": {"method": "r²SCAN+rVV10", "program": "dft", "energy_above_hull_meV_per_atom": 18, "magnetic_order": "none"}, "notes_on_the_results": {"notes": ["Every transition is moved up by 0.65 eV, which makes the least direct gap 3.46 eV, as in HSE06. That is also its band gap.", "The transition across r²SCAN+rVV10's least direct gap, at Γ, is forbidden or nearly so: its Kane energy 2|p|²/m is under 0.01 eV. The first transition at that point whose mean Kane energy is 1 eV or more lies 1.49 eV higher.", "Direct absorption that is under 1 per μm, but can still matter in a thick piece, begins at the least direct gap of 3.46 eV.", "Some polarisation reaches 1 per μm at 3.70 eV, and at 4.27 eV all of them do, a spread of 0.57 eV. The first polarisation lies along b and the last at 37° from c, 90° apart.", "Up to 10 eV, the mean ε₂, smoothed by 0.1 eV, has peaks of 6.4 at 7.3 eV and 8.1 at 8.8 eV."]}, "run_times": {"this_property": ["HSE06 single point with band energies (14 atoms, 24 k-points, bands at 3 k-points): 19 s on 16 vCPUs (Intel Xeon).", "r²SCAN+rVV10 single point with independent-particle optics (14 atoms, 54 k-points, 112 bands, k·p interpolation between the k-points): 57 s on 4 vCPUs (Intel Xeon).", "r²SCAN+rVV10 single point with independent-particle optics (14 atoms, 54 k-points, 1 k-point for the optics, 29 empty bands): 37 s on 4 vCPUs (Intel Xeon).", "Together these used 11 vCPU-minutes."]}}